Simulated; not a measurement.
{"formula": "TlGdCu2F8", "space_group": "I422", "property": "orbital make-up of the electronic states", "method": {"name": "r²SCAN+U (U = 3 eV on Cu), with Löwdin's projections of the states", "program": "our DFT code", "known_error": "In our tests on eleven compounds of Cr to Ni, VASP's U, which acts on other orbitals than our DFT code's, gave the d states 1 to 9 points more of the valence edge, in one made the lowest empty state another band's, and moved the d states' centre up by up to 0.4 eV and the anion's p down by up to 0.6 in the five where those were compared, while another choice of orbitals often changes a share by 10 to 60% of itself."}, "notes": ["Our DFT code projects the states on free atoms' orbitals, made orthogonal by Löwdin's method, and our own script averages over energy, so counts and shares are approximate.", "A shell's centre is the mean energy of the middle 80% of its filled states, over all its element's atoms, and its marks are the means around their 10% and 90% points. Its count includes its share of the bonds, so a formally empty shell has one too.", "What a shell has below the lowest energy that is counted, as in the 2s bands of N, O and F, is left out, so its count can be short.", "r²SCAN puts Gd's filled 4f states about 3 eV too high, and its empty ones too low.", "Energies are from the valence-band top, and states are counted down to −12 eV, or −17 for Tl 6s. A shell may have gaps between its marks, so its centre is a mean and needn't be a level. Weight in a distant band can pull a mark far out, and the centre too.", "The U lowers the filled states of the shell that it acts on and raises the empty ones, so these figures depend on its size.", "The shares of the highest filled and the lowest empty state are means over any states that are degenerate with them. Those within 0.3 eV can differ, since a flatter band nearby can outweigh that state.", "The rest of the states lies in shells that aren't named, such as most elements' outer s, or in no orbital, as between the atoms. Most metals' empty p shells aren't projected on, so their neighbours' counts and shares take in part of that weight.", "The d shell of Gd is wide enough to take in part of the neighbours' states, so its weight in the filled states can be too high.", "These states are calculated without spin–orbit coupling, which would split Gd 4f and Tl 6p.", "The remaining notes are on the crystal's structure and ground state.", "In our tests on five chlorides and bromides, the gap in r²SCAN with a U was up to 1.5 eV too narrow. We have tested no fluoride, whose gap may be several eV too narrow.", "r²SCAN+U can choose the wrong magnetic order, or give one to a crystal that really has none.", "Where Cu is beyond divalent, the gap and the moments can be false: r²SCAN with a U gave both to LaCuO₃, whose films are paramagnetic metals (Wang et al., arXiv:2504.07369, 2025)."], "caution": "The crystal's structure or ground state is in some doubt; see the notes after the results.", "values": {"filled_shells": {"Tl 6s": {"electrons_per_atom": 1.9, "centre_eV": -1.43, "lower_mark_eV": -5.0, "upper_mark_eV": 0.0}, "Tl 6p": {"electrons_per_atom": 0.4, "centre_eV": -3.48, "lower_mark_eV": -4.9, "upper_mark_eV": -2.0}, "Gd 5d": {"electrons_per_atom": 0.9, "centre_eV": -4.05, "lower_mark_eV": -5.6, "upper_mark_eV": -2.3}, "Gd 4f": {"electrons_per_atom": 7.0, "centre_eV": -2.41, "lower_mark_eV": -3.1, "upper_mark_eV": -2.0}, "Cu 3d": {"electrons_per_atom": 9.1, "centre_eV": -3.49, "lower_mark_eV": -5.7, "upper_mark_eV": -1.8}, "F 2p": {"electrons_per_atom": 5.6, "centre_eV": -3.29, "lower_mark_eV": -5.1, "upper_mark_eV": -1.8}}, "shares_within_0.3_eV_of_the_valence_band_top_percent": {"Tl 6s": 57, "F 2p": 36, "Cu 3d": 3, "the rest": 3}, "shares_within_0.3_eV_of_the_conduction_band_bottom_percent": {"Cu 3d": 76, "F 2p": 19, "Gd 5d": 1, "Gd 4f": 1, "the rest": 3}, "shares_of_the_highest_filled_state_percent": {"Tl 6s": 60, "F 2p": 37, "Cu 3d": 1, "Gd 4f": 1, "the rest": 1}, "shares_of_the_lowest_empty_state_percent": {"Cu 3d": 77, "F 2p": 16, "Gd 5d": 2, "Tl 6s": 1, "the rest": 4}, "other_spins_edge_below_the_valence_band_top_eV": 0.03, "other_spins_edge_above_the_conduction_band_bottom_eV": 2.58, "top_and_bottom_have_opposite_spins": true}, "structure": {"cell": {"a": 5.848, "c": 10.307}, "sites": [["Tl", "2a", 0, 0, 0], ["Gd", "2b", 0, 0, 0.5], ["Cu", "4d", 0, 0.5, 0.25], ["F", "16k", 0.1307, 0.3033, 0.6247]], "relaxed_in": "r²SCAN+U (U = 3 eV on Cu)", "starting_structure": "a calculated one, made by putting other elements into a structure from the Materials Project or the Crystallography Open Database and relaxing it with the learned potential PET-OMat"}, "ground_state": {"method": "r²SCAN+U", "program": "our DFT code", "energy_above_hull_meV_per_atom": 40, "magnetic_order": "ferromagnetic", "kind_of_order_is_decided_in_this_method": false}, "notes_on_the_results": {"notes": ["The remaining notes are on the crystal's structure and ground state.", "The magnetic order is undecided, since the lowest states are too close to rank with confidence.", "The gap depends on the order: in r²SCAN+U and on the same k-points, another state, with opposed spins and no net moment, has a gap that is 0.07 eV wider.", "The electrons with a U may settle in several states, and this is the lowest that a search found in this cell."]}, "run_times": {"this_property": ["Our DFT code, r²SCAN+U single point with density of states (12 atoms, 5×5×5 k-mesh, 11×11×11 k-mesh for the density of states, spin-polarised): 71 s on 16 vCPUs (Intel Xeon)."]}}